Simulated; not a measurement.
{"formula": "MnSO3", "space_group": "R-3", "property": "shifts of the vibrations at Γ with pressure", "method": {"name": "harmonic modes at Γ, from force constants by displacements in r²SCAN+U, in cells with 2% less and more volume, with the shape and atoms relaxed, in the same magnetic order", "program": "The DFT code, with our own scripts for the modes and their slopes", "known_error": "We haven't tested a magnet's slopes against measurement, but in 14 insulators without moments, half of 62 measured slopes, all under 10 cm⁻¹ per GPa, were met within 0.4."}, "notes": ["A Grüneisen parameter is −d ln ν/d ln V, and a slope is that times the frequency over the bulk modulus, both at zero pressure and 0 K.", "In our tests, two codes' Grüneisen parameters differed by up to 0.15 for lines above 170 cm⁻¹, and mostly by up to 0.4 for those from 90 to 150, and none under 90 was compared. For a line near 90 cm⁻¹ that pressure softens fast, they were −5.9 and −4.4.", "Polar modes are taken at their transverse frequencies.", "The remaining notes are on the crystal's structure and ground state.", "In our tests on oxides of divalent Mn or Ni, the gap in r²SCAN with a U was mostly too narrow, by up to 1.8 eV.", "r²SCAN+U can choose the wrong magnetic order, or give one to a crystal that really has none."], "structure": {"cell": {"a": 12.96, "c": 8.009}, "sites": [["Mn", "18f", 0.0458, 0.2704, 0.0895], ["S", "18f", 0.0148, 0.1707, 0.6951], ["O", "18f", 0.0136, 0.7335, 0.3664], ["O", "18f", 0.0343, 0.8548, 0.1243], ["O", "18f", 0.0897, 0.8488, 0.7211]], "relaxed_in": "r²SCAN+U (U = 1.7 eV on Mn)", "starting_structure": "a measured one from the Crystallography Open Database"}, "values": {"highest_mode_slope_cm-1_per_GPa": 5.7, "highest_mode_gruneisen_parameter": 0.4, "least_gruneisen_parameter_of_modes_from_50_cm-1": -1.5, "modes": [{"frequency_cm-1": 84, "symmetry": "Ag", "allowed_in": "Raman", "gruneisen_parameter": 0.4, "slope_cm-1_per_GPa": 0.5, "kinetic_energy_and_motion": "Mn 66%, O 23%"}, {"frequency_cm-1": 104, "symmetry": "Eg", "allowed_in": "Raman", "gruneisen_parameter": 0.0, "slope_cm-1_per_GPa": 0.0, "kinetic_energy_and_motion": "Mn 57%, O 35%"}, {"frequency_cm-1": 107, "symmetry": "Eu", "allowed_in": "infrared", "gruneisen_parameter": -1.5, "slope_cm-1_per_GPa": -2.4, "kinetic_energy_and_motion": "O 59%, Mn 25%, S 16%"}, {"frequency_cm-1": 114, "symmetry": "Ag", "allowed_in": "Raman", "gruneisen_parameter": 0.5, "slope_cm-1_per_GPa": 0.8, "kinetic_energy_and_motion": "Mn 49%, O 36%"}, {"frequency_cm-1": 118, "symmetry": "Eg", "allowed_in": "Raman", "gruneisen_parameter": 0.6, "slope_cm-1_per_GPa": 0.9, "kinetic_energy_and_motion": "Mn 62%, O 20%, S 18%"}, {"frequency_cm-1": 121, "symmetry": "Ag", "allowed_in": "Raman", "gruneisen_parameter": 1.0, "slope_cm-1_per_GPa": 1.8, "kinetic_energy_and_motion": "O 45%, Mn 32%, S 23%"}, {"frequency_cm-1": 122, "symmetry": "Au", "allowed_in": "infrared", "gruneisen_parameter": 1.4, "slope_cm-1_per_GPa": 2.5, "kinetic_energy_and_motion": "Mn 78%, O 18%"}, {"frequency_cm-1": 130, "symmetry": "Au", "allowed_in": "infrared", "gruneisen_parameter": 0.3, "slope_cm-1_per_GPa": 0.5, "kinetic_energy_and_motion": "O 44%, Mn 41%"}, {"frequency_cm-1": 145, "symmetry": "Eu", "allowed_in": "infrared", "gruneisen_parameter": 0.3, "slope_cm-1_per_GPa": 0.7, "kinetic_energy_and_motion": "Mn 58%, O 33%"}, {"frequency_cm-1": 146, "symmetry": "Ag", "allowed_in": "Raman", "gruneisen_parameter": 2.2, "slope_cm-1_per_GPa": 4.8, "kinetic_energy_and_motion": "Mn 67%, S 19%"}, {"frequency_cm-1": 147, "symmetry": "Eg", "allowed_in": "Raman", "gruneisen_parameter": 0.3, "slope_cm-1_per_GPa": 0.6, "kinetic_energy_and_motion": "O 50%, Mn 32%, S 18%"}, {"frequency_cm-1": 156, "symmetry": "Eu", "allowed_in": "infrared", "gruneisen_parameter": 0.3, "slope_cm-1_per_GPa": 0.8, "kinetic_energy_and_motion": "O 56%, Mn 38%"}, {"frequency_cm-1": 161, "symmetry": "Au", "allowed_in": "infrared", "gruneisen_parameter": 0.4, "slope_cm-1_per_GPa": 0.9, "kinetic_energy_and_motion": "O 65%, S 30%; shifts SO₃ groups"}, {"frequency_cm-1": 165, "symmetry": "Eg", "allowed_in": "Raman", "gruneisen_parameter": 0.7, "slope_cm-1_per_GPa": 1.8, "kinetic_energy_and_motion": "O 38%, Mn 32%, S 30%; shifts SO₃ groups"}, {"frequency_cm-1": 179, "symmetry": "Eu", "allowed_in": "infrared", "gruneisen_parameter": 2.23, "slope_cm-1_per_GPa": 5.8, "kinetic_energy_and_motion": "O 53%, S 26%, Mn 21%; shifts SO₃ groups"}, {"frequency_cm-1": 193, "symmetry": "Au", "allowed_in": "infrared", "gruneisen_parameter": 0.12, "slope_cm-1_per_GPa": 0.3, "kinetic_energy_and_motion": "O 44%, Mn 41%, S 15%"}, {"frequency_cm-1": 203, "symmetry": "Eg", "allowed_in": "Raman", "gruneisen_parameter": 1.4, "slope_cm-1_per_GPa": 4.2, "kinetic_energy_and_motion": "O 65%, S 23%"}, {"frequency_cm-1": 205, "symmetry": "Au", "allowed_in": "infrared", "gruneisen_parameter": 1.03, "slope_cm-1_per_GPa": 3.1, "kinetic_energy_and_motion": "O 89%; turns SO₃ groups"}, {"frequency_cm-1": 207, "symmetry": "Ag", "allowed_in": "Raman", "gruneisen_parameter": 0.87, "slope_cm-1_per_GPa": 2.7, "kinetic_energy_and_motion": "O 62%, Mn 21%, S 17%"}, {"frequency_cm-1": 218, "symmetry": "Eu", "allowed_in": "infrared", "gruneisen_parameter": 1.08, "slope_cm-1_per_GPa": 3.5, "kinetic_energy_and_motion": "O 49%, Mn 28%, S 23%"}, {"frequency_cm-1": 219, "symmetry": "Au", "allowed_in": "infrared", "gruneisen_parameter": 2.37, "slope_cm-1_per_GPa": 7.6, "kinetic_energy_and_motion": "Mn 45%, O 44%; stretches Mn–O"}, {"frequency_cm-1": 226, "symmetry": "Eg", "allowed_in": "Raman", "gruneisen_parameter": 1.08, "slope_cm-1_per_GPa": 3.6, "kinetic_energy_and_motion": "O 53%, Mn 25%, S 22%"}, {"frequency_cm-1": 227, "symmetry": "Ag", "allowed_in": "Raman", "gruneisen_parameter": 0.33, "slope_cm-1_per_GPa": 1.1, "kinetic_energy_and_motion": "O 74%, S 20%"}, {"frequency_cm-1": 233, "symmetry": "Eu", "allowed_in": "infrared", "gruneisen_parameter": 1.58, "slope_cm-1_per_GPa": 5.4, "kinetic_energy_and_motion": "Mn 46%, O 39%, S 16%; stretches Mn–O"}, {"frequency_cm-1": 242, "symmetry": "Eg", "allowed_in": "Raman", "gruneisen_parameter": 1.21, "slope_cm-1_per_GPa": 4.3, "kinetic_energy_and_motion": "O 52%, Mn 37%; stretches Mn–O"}, {"frequency_cm-1": 243, "symmetry": "Ag", "allowed_in": "Raman", "gruneisen_parameter": 1.46, "slope_cm-1_per_GPa": 5.2, "kinetic_energy_and_motion": "O 54%, Mn 31%; stretches Mn–O"}, {"frequency_cm-1": 264, "symmetry": "Ag", "allowed_in": "Raman", "gruneisen_parameter": 1.35, "slope_cm-1_per_GPa": 5.2, "kinetic_energy_and_motion": "O 90%; turns SO₃ groups"}, {"frequency_cm-1": 264, "symmetry": "Eu", "allowed_in": "infrared", "gruneisen_parameter": 1.62, "slope_cm-1_per_GPa": 6.3, "kinetic_energy_and_motion": "O 51%, Mn 36%; stretches Mn–O"}, {"frequency_cm-1": 270, "symmetry": "Eg", "allowed_in": "Raman", "gruneisen_parameter": 0.93, "slope_cm-1_per_GPa": 3.7, "kinetic_energy_and_motion": "O 61%, Mn 33%; stretches Mn–O"}, {"frequency_cm-1": 273, "symmetry": "Au", "allowed_in": "infrared", "gruneisen_parameter": 0.88, "slope_cm-1_per_GPa": 3.5, "kinetic_energy_and_motion": "O 50%, Mn 27%, S 23%; stretches Mn–O"}, {"frequency_cm-1": 281, "symmetry": "Ag", "allowed_in": "Raman", "gruneisen_parameter": 1.55, "slope_cm-1_per_GPa": 6.4, "kinetic_energy_and_motion": "O 65%, Mn 23%; stretches Mn–O"}, {"frequency_cm-1": 294, "symmetry": "Eu", "allowed_in": "infrared", "gruneisen_parameter": 0.74, "slope_cm-1_per_GPa": 3.2, "kinetic_energy_and_motion": "O 84%; turns SO₃ groups"}, {"frequency_cm-1": 298, "symmetry": "Au", "allowed_in": "infrared", "gruneisen_parameter": 1.88, "slope_cm-1_per_GPa": 8.2, "kinetic_energy_and_motion": "O 74%, Mn 19%; turns SO₃ groups"}, {"frequency_cm-1": 324, "symmetry": "Eg", "allowed_in": "Raman", "gruneisen_parameter": 0.87, "slope_cm-1_per_GPa": 4.1, "kinetic_energy_and_motion": "O 85%; turns SO₃ groups"}, {"frequency_cm-1": 442, "symmetry": "Au", "allowed_in": "infrared", "gruneisen_parameter": 0.26, "slope_cm-1_per_GPa": 1.6, "kinetic_energy_and_motion": "O 80%, S 19%; bends SO₃ groups"}, {"frequency_cm-1": 449, "symmetry": "Ag", "allowed_in": "Raman", "gruneisen_parameter": 0.3, "slope_cm-1_per_GPa": 2.0, "kinetic_energy_and_motion": "O 83%, S 17%; bends SO₃ groups"}, {"frequency_cm-1": 466, "symmetry": "Eu", "allowed_in": "infrared", "gruneisen_parameter": 0.24, "slope_cm-1_per_GPa": 1.7, "kinetic_energy_and_motion": "O 85%; bends SO₃ groups"}, {"frequency_cm-1": 471, "symmetry": "Eg", "allowed_in": "Raman", "gruneisen_parameter": 0.25, "slope_cm-1_per_GPa": 1.7, "kinetic_energy_and_motion": "O 87%; bends SO₃ groups"}, {"frequency_cm-1": 514, "symmetry": "Ag", "allowed_in": "Raman", "gruneisen_parameter": 0.66, "slope_cm-1_per_GPa": 5.0, "kinetic_energy_and_motion": "O 89%; bends SO₃ groups"}, {"frequency_cm-1": 520, "symmetry": "Eg", "allowed_in": "Raman", "gruneisen_parameter": 0.7, "slope_cm-1_per_GPa": 5.3, "kinetic_energy_and_motion": "O 88%; bends SO₃ groups"}, {"frequency_cm-1": 528, "symmetry": "Eu", "allowed_in": "infrared", "gruneisen_parameter": 0.68, "slope_cm-1_per_GPa": 5.2, "kinetic_energy_and_motion": "O 91%; bends SO₃ groups"}, {"frequency_cm-1": 529, "symmetry": "Au", "allowed_in": "infrared", "gruneisen_parameter": 0.59, "slope_cm-1_per_GPa": 4.6, "kinetic_energy_and_motion": "O 88%; bends SO₃ groups"}, {"frequency_cm-1": 620, "symmetry": "Au", "allowed_in": "infrared", "gruneisen_parameter": 0.3, "slope_cm-1_per_GPa": 2.7, "kinetic_energy_and_motion": "O 69%, S 30%; bends SO₃ groups"}, {"frequency_cm-1": 620, "symmetry": "Eg", "allowed_in": "Raman", "gruneisen_parameter": 0.29, "slope_cm-1_per_GPa": 2.7, "kinetic_energy_and_motion": "O 69%, S 30%; bends SO₃ groups"}, {"frequency_cm-1": 623, "symmetry": "Eu", "allowed_in": "infrared", "gruneisen_parameter": 0.27, "slope_cm-1_per_GPa": 2.5, "kinetic_energy_and_motion": "O 67%, S 33%; bends SO₃ groups"}, {"frequency_cm-1": 627, "symmetry": "Ag", "allowed_in": "Raman", "gruneisen_parameter": 0.36, "slope_cm-1_per_GPa": 3.3, "kinetic_energy_and_motion": "O 73%, S 27%; bends SO₃ groups"}, {"frequency_cm-1": 834, "symmetry": "Au", "allowed_in": "infrared", "gruneisen_parameter": 0.44, "slope_cm-1_per_GPa": 5.4, "kinetic_energy_and_motion": "O 59%, S 41%; stretches S–O antisymmetrically"}, {"frequency_cm-1": 845, "symmetry": "Eu", "allowed_in": "infrared", "gruneisen_parameter": 0.41, "slope_cm-1_per_GPa": 5.1, "kinetic_energy_and_motion": "O 59%, S 40%; stretches S–O antisymmetrically"}, {"frequency_cm-1": 851, "symmetry": "Ag", "allowed_in": "Raman", "gruneisen_parameter": 0.3, "slope_cm-1_per_GPa": 3.7, "kinetic_energy_and_motion": "O 58%, S 42%; stretches S–O antisymmetrically"}, {"frequency_cm-1": 866, "symmetry": "Eg", "allowed_in": "Raman", "gruneisen_parameter": 0.43, "slope_cm-1_per_GPa": 5.4, "kinetic_energy_and_motion": "O 59%, S 41%; stretches S–O antisymmetrically"}, {"frequency_cm-1": 898, "symmetry": "Ag", "allowed_in": "Raman", "gruneisen_parameter": 0.53, "slope_cm-1_per_GPa": 6.9, "kinetic_energy_and_motion": "O 60%, S 39%; stretches S–O antisymmetrically"}, {"frequency_cm-1": 909, "symmetry": "Eg", "allowed_in": "Raman", "gruneisen_parameter": 0.38, "slope_cm-1_per_GPa": 5.0, "kinetic_energy_and_motion": "O 64%, S 35%; stretches S–O antisymmetrically"}, {"frequency_cm-1": 921, "symmetry": "Eu", "allowed_in": "infrared", "gruneisen_parameter": 0.39, "slope_cm-1_per_GPa": 5.3, "kinetic_energy_and_motion": "O 64%, S 35%; stretches S–O antisymmetrically"}, {"frequency_cm-1": 929, "symmetry": "Au", "allowed_in": "infrared", "gruneisen_parameter": 0.27, "slope_cm-1_per_GPa": 3.7, "kinetic_energy_and_motion": "O 72%, S 28%; stretches S–O"}, {"frequency_cm-1": 930, "symmetry": "Eg", "allowed_in": "Raman", "gruneisen_parameter": 0.29, "slope_cm-1_per_GPa": 4.0, "kinetic_energy_and_motion": "O 73%, S 27%; stretches S–O"}, {"frequency_cm-1": 952, "symmetry": "Eu", "allowed_in": "infrared", "gruneisen_parameter": 0.36, "slope_cm-1_per_GPa": 5.0, "kinetic_energy_and_motion": "O 73%, S 27%; stretches S–O"}, {"frequency_cm-1": 959, "symmetry": "Au", "allowed_in": "infrared", "gruneisen_parameter": 0.44, "slope_cm-1_per_GPa": 6.2, "kinetic_energy_and_motion": "O 67%, S 33%; stretches S–O antisymmetrically"}, {"frequency_cm-1": 978, "symmetry": "Ag", "allowed_in": "Raman", "gruneisen_parameter": 0.4, "slope_cm-1_per_GPa": 5.7, "kinetic_energy_and_motion": "O 74%, S 26%; stretches S–O symmetrically"}], "bulk_modulus_GPa": 68, "percent_change_of_axes_for_1_percent_of_volume": {"a": 0.33, "c": 0.33}}, "ground_state": {"method": "r²SCAN+U", "program": "dft", "energy_above_hull_meV_per_atom": 89, "magnetic_order": "antiferromagnetic"}, "notes_on_the_results": {"notes": ["A separate calculation of its harmonic spectrum, by frozen waves, found no imaginary mode at its own wavevectors."]}, "run_times": {"this_property": ["r²SCAN+U relaxation in a fixed cell, 5 runs (60 atoms, 54 k-points, spin-polarised): from 36 s (2 steps) to 89 s (7 steps) on 16 vCPUs (AMD EPYC), summing to 5.3 min.", "r²SCAN+U finite-difference Γ-point phonons with their ground state, 3 runs (60 atoms, 3×3×3 k-mesh, spin-polarised): 21 to 24 min each on 16 vCPUs (AMD EPYC), summing to 66 min.", "Together these used 19 vCPU-hours."]}}